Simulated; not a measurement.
{"formula": "VMnAlC", "space_group": "P-3m1", "property": "relaxed structure and formation energy", "method": {"name": "r²SCAN", "program": "dft", "known_error": "On magnetic metals in our tests, it missed measured formation enthalpies by 0.08 eV per atom and volumes by 2% on average. Its competing phases and elements may have used any of our builds. Put on one zero, their energies agreed within 0.13 meV per atom in nine of ten, but about one magnetic run in fifty ended in another state."}, "notes": ["A learned potential took the relaxation's first steps, and DFT finished it. No distortion of lower symmetry was looked for, except any that an order of spins or orbitals brings, so the crystal may be unstable against one.", "The hull is built from a list of measured and predicted phases of these elements, in the same method. Most of those were relaxed by a learned potential and then loosely by DFT, which in a few left the potential's cell as it was.", "In our tests the cohesive energies of 22 transition metals missed by 0.4 eV per atom on average, and a compound carries its elements' errors in proportion.", "The states at the Fermi level are averaged over about 0.1 eV.", "A label such as C1 counts that element's sites, in the structure's order.", "Our list of phases has no other structure of this formula, so none was compared.", "r²SCAN can give a metal moments that are too large, or that the real one lacks, and can choose the wrong order."], "caution": "Some of these results are doubtful; see the notes after them.", "values": {"formation_energy_eV_per_atom": -0.401, "energy_above_hull_meV_per_atom": 65, "cohesive_energy_eV_per_atom": 5.18, "band_gap_eV": 0.0, "states_at_fermi_level_per_eV_per_atom": 0.45, "unenhanced_sommerfeld_coefficient_mJ_per_K2_per_mol_of_atoms": 1.05, "density_g_per_cm3": 5.2, "volume_Å3_per_atom": 11.56, "magnetic_order": "ferromagnetic", "kind_of_order_is_decided_in_this_method": false, "net_moment_μB_per_formula_unit": 2.39, "dimensions_of_bonding": 3, "is_polar": false, "nearest_neighbours_Å": {"Mn–C": 1.98, "V–C": 2.01, "Mn–Al": 2.69}, "neighbours": {"V": "3 C at 2.01 Å, 3 Al at 2.71 Å and 9 V (3 at 2.80 and 6 at 2.87 Å)", "Mn": "3 C at 1.98 Å, 3 Al at 2.69 Å and 9 Mn (3 at 2.72 and 6 at 2.87 Å)", "Al": "3 Mn at 2.69 Å, 3 V at 2.71 Å and 6 Al at 2.87 Å [anticuboctahedron]", "C1": "6 V at 2.01 Å [CV₆ octahedron]", "C2": "6 Mn at 1.98 Å [CMn₆ octahedron, angles 87 to 93°]"}, "lowest_mixture_of_other_formulas": [{"formula": "MnAl", "space_group": "P4/mmm", "share_of_atoms": 0.5, "formation_energy_eV_per_atom": -0.324, "structure_is_from": "the Materials Project"}, {"formula": "V6C5", "space_group": "P3_112", "share_of_atoms": 0.458, "formation_energy_eV_per_atom": -0.662, "structure_is_from": "the Materials Project"}, {"formula": "C", "share_of_atoms": 0.042}], "energy_above_that_mixture_meV_per_atom": 65}, "structure": {"cell": {"a": 2.873, "c": 12.943}, "sites": [["V", "2d", "1/3", "2/3", 0.0873], ["Mn", "2d", "1/3", "2/3", 0.4165], ["Al", "2d", "1/3", "2/3", 0.7471], ["C", "1a", 0, 0, 0], ["C", "1b", 0, 0, 0.5]], "relaxed_in": "r²SCAN", "before_relaxation": {"source": "a calculated one from the Open Quantum Materials Database", "space_group": "P-3m1", "cell": {"a": 2.888, "c": 12.873}, "sites": [["V", "2d", "1/3", "2/3", 0.0875], ["Mn", "2d", "1/3", "2/3", 0.4181], ["Al", "2d", "1/3", "2/3", 0.7448], ["C", "1a", 0, 0, 0], ["C", "1b", 0, 0, 0.5]]}}, "notes_on_the_results": {"notes": ["Through its 3 C, V shares edges with 3 V, and corners with 9 V (V–C–V 91 to 180°). Through its 3 C, Mn shares edges with 3 Mn, and corners with 9 Mn (Mn–C–Mn 93 to 180°). That count leaves out Al.", "The formation energy is relative to bcc V, antiferromagnetic δ-Mn (lower in r²SCAN than its usual form), fcc Al and graphite.", "The magnetic order is undecided, since the lowest states are too close to rank with confidence."]}, "run_times": {"relaxation_and_ground_state": ["The learned potential PET-OMat, first guess at the structure, which DFT may not use (8 atoms): 26 s on 4 vCPUs (AMD EPYC).", "r²SCAN single point, 12 runs (8 atoms): from 8 s (576 k-points, light settings) to 32 s (972 k-points, spin-polarised) on 4 vCPUs (AMD EPYC), summing to 3.5 min.", "r²SCAN single point, 15 runs (spin-polarised): from 9 s (16 atoms, 578 k-points) to 32 s (32 atoms, 192 k-points, light settings) on 16 vCPUs (AMD EPYC), summing to 4.3 min.", "r²SCAN relaxation, 4 runs (spin-polarised): from 10 s (8 atoms, 441 k-points, 6 steps) to 23 s (16 atoms, 338 k-points, 6 steps) on 16 vCPUs (AMD EPYC), summing to 66 s.", "r²SCAN single point with band energies (8 atoms, 1,156 k-points, bands at 231 k-points, spin-polarised): 13 s on 16 vCPUs (AMD EPYC).", "Together these used 1.8 vCPU-hours."]}}